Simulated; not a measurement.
{"formula": "BaTi5O11", "space_group": "P2_1/c", "property": "relaxed structure and ground state", "method": {"name": "PBE", "program": "dft", "in_general": "The crystal is relaxed with density functional theory in a plane-wave PAW code, using PBE, a GGA functional, with spin. DFT starts from a learned potential's guess (PET-MAD or PET-OMat) where that lies near the starting structure, and from the starting structure too where the guess goes far. A few collinear magnetic orders are tried wherever a moment survives, and the relaxation keeps the starting symmetry unless such an order lowers it. All this is at 0 K, for perfectly ordered crystals, without zero-point energy, spin–orbit coupling, a Hubbard U or long-range dispersion forces."}, "values": {"volume_Å3_per_atom": 12.17, "density_g_per_cm3": 4.44, "formation_energy_eV_per_atom": -3.08, "band_gap_eV": 2.73, "least_direct_gap_eV": 2.73, "magnetic_order": "none"}, "structure": {"cell": {"a": 7.615, "b": 14.215, "c": 10.032, "beta": 130.35}, "sites": [["Ba", "4e", 0.0404, 0.082, 0.2421], ["Ti", "4e", 0.0209, 0.659, 0.6548], ["Ti", "4e", 0.238, 0.1773, 0.6882], ["Ti", "4e", 0.2984, 0.6596, 0.0532], ["Ti", "4e", 0.475, 0.5108, 0.7269], ["Ti", "4e", 0.4944, 0.1756, 0.0705], ["O", "4e", 0.0203, 0.604, 0.8413], ["O", "4e", 0.0079, 0.7482, 0.0066], ["O", "4e", 0.2116, 0.5713, 0.6724], ["O", "4e", 0.2365, 0.2392, 0.8701], ["O", "4e", 0.2468, 0.0866, 0.023], ["O", "4e", 0.2676, 0.7409, 0.8767], ["O", "4e", 0.2826, 0.0832, 0.5863], ["O", "4e", 0.2999, 0.591, 0.2291], ["O", "4e", 0.4801, 0.2409, 0.2419], ["O", "4e", 0.503, 0.0977, 0.9141], ["O", "4e", 0.5078, 0.5742, 0.1086]], "relaxed_in": "PBE", "starting_structure": "a measured one from the Crystallography Open Database", "before_relaxation": {"space_group": "P2_1/c", "cell": {"a": 7.52, "b": 14.02, "c": 9.933, "beta": 130.18}, "sites": [["Ba", "4e", 0.0321, 0.0826, 0.2329], ["Ti", "4e", 0.0246, 0.6621, 0.6569], ["Ti", "4e", 0.238, 0.1732, 0.6899], ["Ti", "4e", 0.2952, 0.6615, 0.0509], ["Ti", "4e", 0.4775, 0.5087, 0.7308], ["Ti", "4e", 0.4879, 0.1755, 0.0722], ["O", "4e", 0.008, 0.6048, 0.8369], ["O", "4e", 0.0165, 0.7495, 0.0032], ["O", "4e", 0.2071, 0.5734, 0.6672], ["O", "4e", 0.2311, 0.2406, 0.872], ["O", "4e", 0.2501, 0.0863, 0.0269], ["O", "4e", 0.2636, 0.7419, 0.8723], ["O", "4e", 0.2767, 0.0854, 0.5824], ["O", "4e", 0.2968, 0.5913, 0.2313], ["O", "4e", 0.4791, 0.2406, 0.2462], ["O", "4e", 0.4925, 0.0975, 0.9101], ["O", "4e", 0.4975, 0.5753, 0.1025]]}}, "measured": ["Measured at an unlisted temperature: a = 7.520 Å, b = 14.020 Å, c = 9.933 Å and β = 130.18° (Tillmanns, Acta Crystallographica B 25, 1444, 1969; COD 2107200). The relaxed volume is 3.4% larger. In the measured cell, the relaxed fractional coordinates put every atom within 0.10 Å of its measured place."], "notes_on_the_results": {"notes": ["Relaxed BaTi₅O₁₁: space group P2_1/c, 68 atoms in the primitive cell, 12.17 Å³ per atom, 4.44 g/cm³", "Neighbours: Ba has 11 O at 2.66 to 3.32 Å [1 more O at 3.43 Å]. Ti1, Ti2, Ti4 and Ti5 have 6 O at 1.83 to 2.14 Å [TiO₆ octahedron, uneven bonds, angles 76 to 103°]. Ti3 has 6 O (5 at 1.78 to 2.01 and 1 at 2.31 Å) [TiO₆ octahedron, uneven bonds, angles 77 to 104°]. O1, O4, O6 and O8 have 3 Ti at 1.90 to 2.14 Å and 1 Ba at 2.79 to 3.10 Å. O2 has 3 Ti (1 at 1.90, 1 at 1.94 and 1 at 2.31 Å, the nearest two 133° apart) and 1 Ba at 3.32 Å. O3 has 2 Ti at 1.83 and 1.91 Å (163° apart) and 2 Ba at 2.85 and 3.27 Å. O5 and O10 have 3 Ti at 1.92 to 2.14 Å and 1 Ba at 3.17 to 3.19 Å. O7 and O11 have 2 Ti at 1.78 to 1.98 Å (104 to 105° apart) and 1 Ba at 2.66 to 2.72 Å. O9 has 3 Ti (1 at 1.94, 1 at 1.98 and 1 at 2.02 Å). The shortest Ti–Ti distance is 2.95 Å and Ba–Ti 3.52 Å.", "Formation energy: −3.080 eV per atom, from bcc Ba (space group Im-3m), hcp Ti (space group P6_3/mmc) and O₂ molecules.", "Magnetism: no moments survive from a start with parallel spins.", "Band gap (PBE): 2.73 eV, direct, at the zone-boundary point k = (0.5, 0, 0). Here k is in the reciprocal axes of the conventional cell."]}, "run_times": {"this_calculation": ["The learned potential PET-MAD, first guess at the structure, which DFT may not use (68 atoms): 26 s on 4 vCPUs (AMD EPYC).", "PBE single point, 2 runs (68 atoms): 18 s (12 k-points, spin-polarised) and 22 s (48 k-points) on 16 vCPUs (AMD EPYC).", "PBE relaxation (68 atoms, 12 k-points, 8 steps): 31 s on 16 vCPUs (AMD EPYC).", "PBE single point with band energies, 2 runs (68 atoms, 12 k-points): 28 s (bands at 5 k-points) and 37 s (bands at 28 k-points) on 16 vCPUs.", "Together these used 38 vCPU-minutes."]}}